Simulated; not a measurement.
{"formula": "Ni2IrGa3", "space_group": "P4/mmm", "property": "Mössbauer parameters", "of": {"nucleus": "193Ir"}, "method": {"name": "r²SCAN", "program": "dft", "known_error": "These runs use's own PAW data, which differ from the ground state's."}, "notes": ["Spin–orbit coupling is left out, which can move the gradients at and beside Ir. In our tests it moved some heavy elements' by next to nothing, and Bi's in Bi₂Se₃ by over half."], "structure": {"cell": {"a": 2.939, "c": 8.737}, "sites": [["Ni", "2g", 0, 0, 0.3392], ["Ir", "1a", 0, 0, 0], ["Ga", "1d", 0.5, 0.5, 0.5], ["Ga", "2h", 0.5, 0.5, 0.1816]], "relaxed_in": "r²SCAN", "starting_structure": "a calculated one from the Alexandria database"}, "values": {"sites": {"Ir": {"isomer_shift_mm_per_s": -1.01, "quadrupole_splitting_mm_per_s": 0.72, "Vzz_1e21_V_per_m2": 4.66, "asymmetry": 0, "Vzz_axis": "along c"}}}, "ground_state": {"method": "r²SCAN", "program": "dft", "energy_above_hull_meV_per_atom": 56, "magnetic_order": "none"}, "notes_on_the_results": {"notes": ["The parameters are for atoms at rest. Velocities are for the γ ray of 73 keV. The splitting has the sign of eQVzz, for the ground level's tabulated quadrupole moment Q of +751 mb (Stone, IAEA, INDC(NDS)-0833, 2021).", "By Löwdin's projections in the DFT code, Ir's d orbitals hold 8.14 electrons, and dxy + dx²−y² − (dxz + dyz)/2 − dz² is −0.05, with z along the axis of Vzz. These counts move charge from anions to cations, so they compare only between sites with like neighbours, and to about 0.03 electron. A positive imbalance makes Vzz more positive, but uneven p orbitals, which aren't counted, often outweigh it.", "The isomer shift is against Ir metal, from the density at the nucleus by a straight line that is fitted to the measured shifts of 7 sites. So few sites make the known error itself unsure, and five of them are complex ions, which we calculated in salts of our own choice."]}, "run_times": {"this_property": ["r²SCAN single point with electric field gradients (6 atoms, 5,292 k-points): 60 s on 4 vCPUs (Intel Xeon).", "r²SCAN single point with electric field gradients on a coarser k-mesh as a check (6 atoms, 2,250 k-points): 19 s on 4 vCPUs (Intel Xeon).", "r²SCAN single point (6 atoms, 1,152 k-points): 15 s on 4 vCPUs (AMD EPYC).", "Together these used 6.3 vCPU-minutes."]}}